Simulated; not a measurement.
{"formula": "KBaGaF6", "space_group": "P312", "property": "relaxed structure and formation energy", "method": {"name": "r²SCAN", "program": "dft", "known_error": "On oxides and halides in our tests, it missed measured formation enthalpies by 0.07 eV per atom and volumes by 1% on average. Its competing phases and elements may have used any of our builds. Put on one zero, their energies agreed within 0.13 meV per atom in nine of ten, but about one magnetic run in fifty ended in another state."}, "notes": ["A learned potential took the relaxation's first steps, and DFT finished it. No distortion of lower symmetry was looked for, except any that an order of spins or orbitals brings, so the crystal may be unstable against one.", "The hull is built from a list of measured and predicted phases of these elements, in the same method. Most of those were relaxed by a learned potential and then loosely by DFT, which in a few left the potential's cell as it was.", "The formation energy is relative to bcc K, bcc Ba, α-Ga and F₂ molecules.", "Our list of phases has no other structure of this formula, so none was compared.", "The gap of a halide in r²SCAN is typically 25 to 35% too narrow, by our tests."], "values": {"formation_energy_eV_per_atom": -3.36, "energy_above_hull_meV_per_atom": 72, "cohesive_energy_eV_per_atom": 4.58, "band_gap_eV": 6.79, "gap_is_direct": true, "least_direct_gap_eV": 6.79, "density_g_per_cm3": 3.76, "volume_Å3_per_atom": 17.66, "magnetic_order": "none", "dimensions_of_bonding": 3, "is_polar": false, "nearest_neighbours_Å": {"Ga–F": 1.91, "K–F": 2.54, "Ba–F": 2.63}, "neighbours": {"K": "6 F at 2.54 Å", "Ba": "6 F at 2.63 Å [BaF₆ octahedron, angles 78 to 103°]", "Ga": "6 F at 1.91 Å [GaF₆ octahedron, angles 86 to 93°]", "F": "1 Ga at 1.91 Å, 1 K at 2.54 Å and 1 Ba at 2.63 Å"}, "shortest_distances_of_other_pairs_Å": {"K–Ga": 3.43}, "lowest_mixture_of_other_formulas": [{"formula": "K2GaF5", "space_group": "C2/m", "share_of_atoms": 0.444, "formation_energy_eV_per_atom": -3.066, "structure_is_by_analogy": true}, {"formula": "BaGaF5", "space_group": "P2_12_12_1", "share_of_atoms": 0.389, "formation_energy_eV_per_atom": -3.528, "structure_is_from": "the Materials Project"}, {"formula": "BaF2", "space_group": "Fm-3m", "share_of_atoms": 0.167, "formation_energy_eV_per_atom": -4.183, "structure_is_from": "the Materials Project"}], "energy_above_that_mixture_meV_per_atom": 72}, "structure": {"cell": {"a": 5.949, "c": 5.185}, "sites": [["K", "1a", 0, 0, 0], ["Ba", "1d", "1/3", "2/3", 0.5], ["Ga", "1e", "2/3", "1/3", 0], ["F", "6l", 0.413, 0.0631, 0.7887]], "relaxed_in": "r²SCAN", "before_relaxation": {"source": "a calculated one from the Alexandria database", "space_group": "P312", "cell": {"a": 6.022, "c": 5.278}, "sites": [["K", "1a", 0, 0, 0], ["Ba", "1d", "1/3", "2/3", 0.5], ["Ga", "1e", "2/3", "1/3", 0], ["F", "6l", 0.4119, 0.0615, 0.7887]]}}, "notes_on_the_results": {"notes": ["Through its 6 F, Ba shares corners with 6 Ga. Through its 6 F, Ga shares corners with 6 Ba. That count leaves out K.", "No moments survive from a start with parallel spins.", "The band gap is direct, at Γ."]}, "run_times": {"relaxation_and_ground_state": ["The learned potential PET-MAD, first guess at the structure, which DFT may not use (9 atoms): 11 s on 4 vCPUs (Intel Xeon).", "r²SCAN single point, 2 runs (9 atoms): 11 s (80 k-points, spin-polarised) and 16 s (7×7×7 k-mesh) on 4 vCPUs (Intel Xeon).", "r²SCAN relaxation (9 atoms, 80 k-points, 5 steps): 11 s on 4 vCPUs (Intel Xeon).", "r²SCAN single point with band energies, 2 runs (9 atoms, 80 k-points): 12 s (bands at 3 k-points) and 17 s (bands at 66 k-points) on 4 vCPUs (Intel Xeon).", "Together these used 5.2 vCPU-minutes."]}}